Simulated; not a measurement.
{"formula": "CH4FrN3", "space_group": "Pnma", "property": "electric field gradients and quadrupole couplings", "method": {"name": "r²SCAN+rVV10", "program": "dft", "known_error": "In our tests on 74 crystals, 83 quadrupole couplings of various elements lay typically 10% from the measured ones, and within 25% four times in five, though small ones can be far off."}, "notes": ["The gradients are for atoms at rest. Vzz is the tensor's principal value of largest size. A coupling is the size of eQVzz/h, for the isotope's tabulated quadrupole moment Q (Stone, IAEA, INDC(NDS)-0833, 2021). A site's number counts its element's sites in the structure's order.", "We haven't compared a gradient at Fr with measurement, so the known error doesn't cover it.", "Our tests had no ²H, and no ¹⁴N in a molecule. Where water or a CH₃, NH₃ or NH₄ group turns, a measured coupling is an average, and can be far smaller.", "The values leave out spin–orbit coupling.", "The remaining notes are on the crystal's structure and ground state.", "Nearly all the compounds of Fr from which the hull is built are copies of like elements' compounds, so a missing competing phase is likelier than usual.", "The gap in r²SCAN+rVV10 is typically 20 to 30% too narrow, by our tests."], "structure": {"cell": {"a": 7.154, "b": 7.262, "c": 7.911}, "sites": [["Fr", "4c", 0.0133, 0.25, 0.0829], ["C", "4c", 0.114, 0.25, 0.6319], ["N", "4c", 0.4725, 0.25, 0.9864], ["N", "8d", 0.1735, 0.0835, 0.6814], ["H", "8d", 0.0641, 0.6294, 0.5443], ["H", "8d", 0.2225, 0.6025, 0.268]], "relaxed_in": "r²SCAN+rVV10", "starting_structure": "a guess, made by putting other elements into another crystal's structure, with its cell estimated from like compounds, by learned potentials and a fit to DFT's volumes"}, "values": {"sites": {"Fr": {"Vzz_1e21_V_per_m2": 2.71, "asymmetry": 0.72}, "C": {"Vzz_1e21_V_per_m2": 2.92, "asymmetry": 0.55}, "N1": {"Vzz_1e21_V_per_m2": -7.98, "asymmetry": 0.26, "Vzz_axis": "at 84° to the line to its nearest atom, an H", "isotope": "14N", "quadrupole_coupling_size_MHz": 3.95, "highest_NQR_line_MHz": 3.21}, "N2": {"Vzz_1e21_V_per_m2": 5.89, "asymmetry": 0.03, "Vzz_axis": "at 38° to the line to its nearest atom, an H", "isotope": "14N", "quadrupole_coupling_size_MHz": 2.91, "highest_NQR_line_MHz": 2.21}, "H1": {"Vzz_1e21_V_per_m2": 3.01, "asymmetry": 0.21, "isotope": "2H", "quadrupole_coupling_size_MHz": 0.208, "highest_NQR_line_MHz": 0.167}, "H2": {"Vzz_1e21_V_per_m2": 3.56, "asymmetry": 0.1, "isotope": "2H", "quadrupole_coupling_size_MHz": 0.246, "highest_NQR_line_MHz": 0.191}}}, "ground_state": {"method": "r²SCAN+rVV10", "program": "dft", "energy_above_hull_meV_per_atom": 0, "magnetic_order": "none"}, "notes_on_the_results": {"notes": ["By Löwdin's projections, N1's p orbital along the axis of Vzz holds 1.74 electrons, and the two across it 1.28 each on average; N2's p orbital along the axis of Vzz holds 1.18 electrons, and the two across it 1.57 each on average. These counts move charge from anions to cations, so they compare only between sites with like neighbours, and to about 0.03 electron. In our tests such counts followed large changes of a gradient, but not always those of about 10%."]}, "run_times": {"this_property": ["r²SCAN+rVV10 single point with electric field gradients (36 atoms, 96 k-points): 17 s on 16 vCPUs (Intel Xeon).", "r²SCAN+rVV10 single point (36 atoms, 96 k-points): 24 s on 16 vCPUs (Intel Xeon).", "Together these used 11 vCPU-minutes."]}}